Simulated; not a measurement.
{"material": "amorphous SiO₂/largely crystalline HfO₂ with an oxide layer of 50% P and 50% U", "family": "dipole layers between amorphous silica and largely crystalline hafnia", "design": {"dopant": "U", "codopant": "P", "share": 50}, "added_cations_1e14_per_cm2": {"P": 3.63, "U": 3.63}, "method": "Learned potentials made this structure. NEP89 quenched the two films, and PET-MAD relaxed them, and then, with every mass set to 25 u, melted the middle of the stack at 5000 K, held it at 3200 K for 4.5 ps, cooled it to 1400 K in 9 ps and then to 100 K, and relaxed it. r²SCAN at 500 eV (PAW, Γ point, dipole correction) then relaxed it for up to 12 steps, towards 0.12 eV/Å. Atoms tagged 0 stayed where the potentials put them, and those tagged 2 moved as one body. The undoped stacks' and crystalline oxides' values were calculated beforehand in the DFT code, with the same PAW files. A threshold shift is the vacuum step of a blank, which is the same stack with a layer of HfO₂, less this stack's. In trials with P alone, no chain of bonds joined the silica to the hafnia in 3 of 16 cells. The shift of such a cell is that of two separate faces with the oxide between them, and not of a bonded gate stack.", "check_against_measurements": "This method missed its check: for six elements, differences between mean shifts were 0.32 V off, where 0.25 was allowed and predicting no change gives 0.44. That supports a large change's direction, and not its size. The other quantities are unchecked. No measured shift was compared for P. No measured shift was compared for U.", "limits": "There is no silicon channel, gate metal or fixed charge, and the layer was put at the interface by hand. The potentials have no explicit long-range electrostatics. PET-MAD's energies favour large dipoles more than r²SCAN's do, so it probably exaggerates differences between layers. The slab's free faces can set its gap. The melt's height is fixed by an assumed volume for each oxide, which the added thickness mostly repeats.", "note": "This is one small glass. Its step scatters from glass to glass by 0.6 to 1.2 V, depending on the layer, so only the mean of many is a prediction. A state's shares are as the DFT code divides it among the atoms, and another division would give other shares.", "zero_of_the_shifts": "The blank only adds HfO₂ to HfO₂, which should shift nothing, yet its vacuum step lies 0.26 ± 0.05 V from that of the stack with no layer, for an unknown cause. So the zero of these shifts is unsure by about that much, and those from the blank were mostly more negative than the measured ones.", "threshold_shift_of_all_cells_V": {"mean": -0.467, "standard_error": 0.073, "cells": 119, "mean_from_the_stack_with_no_layer": -0.19}, "r2SCAN": {"vacuum_step_hafnia_less_silica_eV": -1.178, "slab_gap_eV": 0.964, "highest_filled_state_shares": {"O": 0.95, "Si": 0.0, "Hf": 0.05, "U": 0.0, "P": 0.0}, "lowest_empty_state_shares": {"O": 0.09, "Si": 0.0, "Hf": 0.0, "U": 0.9, "P": 0.0}, "threshold_shift_V": 0.087, "largest_force_left_eV_per_angstrom": 0.624, "dopants": {"P": {"effective_coordination_number": 3.96, "oxygen_bond_angstrom": 1.539, "share_of_its_oxygens_on_Si": 0.0, "share_of_its_oxygens_on_Hf": 0.56}, "U": {"effective_coordination_number": 3.31, "oxygen_bond_angstrom": 1.918, "share_of_its_oxygens_on_Si": 0.27, "share_of_its_oxygens_on_Hf": 0.33}}, "Si_O_Si_bridges": 45, "oxygens_on_one_Si": 6, "O_O_bonds": 0}, "structure_from_the_learned_potentials": {"cell_angstrom": [10.5, 10.5, 31.0], "elements": "O O O Si O O Si Si O O O O O O Si O O Si Si O O O Si O O Si Si Si Si O O O Si Si O O O O O O O O O Si O Si O O O O O O Si Si Si O Si O Si O Si O O Si O Si Si O O O O O O O Hf Hf O O O Hf O O O Hf O Hf Hf O O O O Hf O Hf O O Hf O Hf O Hf O O Hf O Hf O O O O O O Hf O O O O Hf Hf Hf O O O O O Hf O Hf O O O Hf Hf Hf O O Hf O Hf O O O O O O U O P U O O O O O O O O P O P O O O O O O O P O O O U O U", "tags": "010101000100110001111001111100000010100001110011001100111000000011110011212111122111122221111111211112222122122221112211222111121211211221221121111111111111111111111111111111", "positions_angstrom": [[1.491, 1.993, 8.998], [2.054, 4.59, 10.294], [9.067, 2.102, 5.492], [4.768, 9.226, 11.984], [9.126, 8.83, 7.65], [4.002, 8.524, 13.224], [10.117, 4.784, 8.374], [3.852, 3.66, 6.661], [1.049, 8.034, 7.716], [4.288, 0.264, 11.859], [8.272, 7.332, 5.649], [5.706, 0.946, 8.219], [7.33, 2.136, 9.924], [0.358, 10.081, 9.232], [5.2, 6.271, 7.276], [8.322, 10.027, 5.454], [3.523, 3.583, 8.221], [0.726, 0.948, 9.976], [2.012, 6.076, 11.055], [10.362, 4.501, 12.794], [8.95, 8.755, 11.843], [2.605, 4.09, 5.749], [10.39, 8.672, 8.652], [1.725, 0.568, 11.192], [8.624, 6.146, 11.602], [8.43, 1.978, 11.096], [7.695, 9.76, 11.519], [9.384, 4.713, 11.516], [1.323, 4.971, 6.123], [8.034, 4.657, 5.846], [4.728, 7.453, 6.27], [4.507, 6.543, 8.723], [7.152, 0.854, 8.97], [3.943, 8.838, 6.566], [2.357, 7.217, 9.946], [4.949, 4.838, 6.571], [9.924, 4.604, 9.974], [9.481, 3.463, 7.67], [6.614, 1.457, 5.773], [8.233, 0.871, 7.751], [0.058, 4.29, 5.384], [7.409, 10.03, 9.911], [2.756, 1.975, 13.172], [3.73, 7.813, 9.355], [1.112, 4.947, 7.751], [1.286, 8.006, 6.104], [9.856, 1.664, 10.435], [3.467, 2.452, 10.654], [4.82, 10.1, 6.139], [6.773, 6.34, 7.537], [8.39, 3.419, 11.868], [9.865, 7.651, 9.74], [9.26, 3.594, 6.052], [5.319, 1.043, 6.629], [2.593, 3.214, 9.509], [6.004, 1.394, 14.926], [3.07, 1.31, 11.738], [9.29, 6.03, 7.734], [9.034, 8.709, 6.025], [0.013, 8.662, 5.376], [8.076, 6.075, 6.653], [2.578, 8.879, 5.715], [1.52, 6.485, 5.626], [8.101, 0.973, 6.128], [6.376, 9.18, 12.224], [2.337, 1.685, 14.703], [9.653, 7.385, 11.297], [1.43, 7.874, 14.541], [3.565, 8.89, 8.145], [4.25, 2.17, 6.233], [8.631, 6.653, 15.57], [8.011, 0.763, 12.086], [6.862, 5.331, 24.918], [7.47, 3.846, 21.929], [4.15, 5.568, 25.018], [4.193, 9.096, 21.195], [2.859, 8.698, 19.788], [1.228, 7.581, 17.846], [10.451, 1.8, 13.034], [4.267, 1.665, 25.057], [8.174, 0.216, 25.06], [3.28, 2.88, 18.17], [2.376, 3.846, 21.632], [8.791, 5.221, 21.276], [7.486, 5.84, 19.974], [6.932, 7.258, 24.232], [1.368, 3.524, 23.449], [5.228, 7.281, 25.451], [10.448, 3.448, 25.037], [8.807, 4.181, 15.574], [1.171, 2.006, 19.777], [9.004, 0.051, 17.9], [1.082, 2.655, 15.259], [0.566, 6.038, 18.904], [8.371, 0.994, 22.574], [10.177, 6.546, 20.488], [9.524, 9.038, 24.853], [7.684, 8.561, 17.735], [3.645, 5.562, 21.278], [2.508, 5.946, 19.627], [9.093, 9.977, 21.364], [7.99, 8.016, 25.624], [8.277, 6.141, 23.087], [9.14, 5.068, 24.612], [5.657, 1.915, 23.624], [3.39, 2.612, 20.163], [2.681, 2.074, 23.976], [4.86, 5.355, 23.203], [4.97, 7.224, 20.726], [2.296, 4.98, 24.455], [2.945, 10.457, 25.217], [8.449, 8.972, 23.143], [6.352, 3.836, 23.47], [3.191, 0.628, 20.746], [3.323, 9.554, 22.911], [3.195, 5.546, 17.247], [10.223, 6.728, 25.098], [4.14, 8.895, 24.687], [6.688, 7.527, 19.604], [3.331, 7.279, 18.124], [4.597, 3.615, 25.532], [5.458, 10.476, 25.178], [7.985, 3.255, 24.516], [0.597, 6.709, 11.687], [0.629, 10.085, 21.676], [2.298, 4.002, 16.56], [2.564, 6.953, 22.217], [9.351, 1.76, 24.394], [2.887, 5.092, 14.795], [0.172, 0.31, 25.005], [5.667, 6.974, 14.979], [1.416, 9.236, 16.27], [6.794, 0.075, 23.552], [1.562, 10.299, 19.765], [5.557, 9.57, 19.528], [2.843, 7.308, 24.913], [1.654, 0.178, 23.484], [5.809, 3.533, 16.997], [1.26, 6.786, 23.706], [5.765, 8.729, 23.284], [0.35, 1.838, 22.971], [10.49, 5.064, 22.965], [0.802, 8.754, 23.82], [5.39, 1.596, 19.47], [0.854, 3.927, 18.173], [9.729, 2.986, 14.146], [5.45, 7.224, 17.889], [7.243, 0.647, 15.339], [3.117, 6.945, 14.29], [9.728, 1.983, 18.199], [4.693, 3.984, 20.601], [8.537, 1.277, 14.819], [1.805, 10.389, 17.837], [3.296, 8.144, 16.285], [7.181, 9.632, 15.06], [7.657, 0.52, 19.787], [7.314, 0.809, 16.916], [9.471, 5.524, 16.193], [0.444, 5.342, 15.828], [0.102, 2.881, 19.078], [3.023, 6.102, 12.3], [10.015, 9.936, 19.473], [5.835, 0.213, 21.566], [7.895, 8.553, 20.703], [2.046, 0.158, 15.005], [4.561, 0.214, 17.077], [9.856, 3.761, 20.073], [6.154, 0.411, 20.06], [9.966, 9.72, 16.486], [3.441, 2.487, 15.623], [4.534, 8.486, 10.567], [6.739, 7.786, 16.22], [9.33, 5.647, 17.709], [5.086, 1.915, 17.061]]}, "structure_after_r2SCAN": {"cell_angstrom": [10.5, 10.5, 31.0], "elements": "O O O Si O O Si Si O O O O O O Si O O Si Si O O O Si O O Si Si Si Si O O O Si Si O O O O O O O O O Si O Si O O O O O O Si Si Si O Si O Si O Si O O Si O Si Si O O O O O O O Hf Hf O O O Hf O O O Hf O Hf Hf O O O O Hf O Hf O O Hf O Hf O Hf O O Hf O Hf O O O O O O Hf O O O O Hf Hf Hf O O O O O Hf O Hf O O O Hf Hf Hf O O Hf O Hf O O O O O O U O P U O O O O O O O O P O P O O O O O O O P O O O U O U", "tags": "010101000100110001111001111100000010100001110011001100111000000011110011212111122111122221111111211112222122122221112211222111121211211221221121111111111111111111111111111111", "positions_angstrom": [[1.491, 1.993, 8.998], [2.1, 4.547, 10.332], [9.067, 2.102, 5.492], [4.867, 9.121, 11.981], [9.126, 8.83, 7.65], [4.265, 8.251, 13.19], [10.117, 4.784, 8.374], [3.852, 3.66, 6.661], [1.049, 8.034, 7.716], [4.345, 0.152, 11.897], [8.272, 7.332, 5.649], [5.706, 0.946, 8.219], [7.378, 2.114, 9.963], [0.387, 10.054, 9.282], [5.2, 6.271, 7.276], [8.322, 10.027, 5.454], [3.523, 3.583, 8.221], [0.784, 0.931, 9.999], [2.013, 6.041, 11.092], [10.548, 4.48, 12.688], [9.012, 8.734, 11.827], [2.605, 4.09, 5.749], [10.39, 8.672, 8.652], [1.832, 0.58, 11.189], [8.653, 6.094, 11.618], [8.489, 1.945, 11.132], [7.763, 9.742, 11.505], [9.443, 4.678, 11.504], [1.323, 4.971, 6.123], [8.034, 4.657, 5.846], [4.728, 7.453, 6.27], [4.507, 6.543, 8.723], [7.152, 0.854, 8.97], [3.943, 8.838, 6.566], [2.411, 7.194, 10.013], [4.949, 4.838, 6.571], [9.949, 4.581, 9.966], [9.481, 3.463, 7.67], [6.614, 1.457, 5.773], [8.233, 0.871, 7.751], [0.058, 4.29, 5.384], [7.439, 10.031, 9.909], [3.096, 2.107, 13.055], [3.748, 7.811, 9.358], [1.112, 4.947, 7.751], [1.286, 8.006, 6.104], [9.929, 1.643, 10.502], [3.591, 2.376, 10.535], [4.82, 10.1, 6.139], [6.773, 6.34, 7.537], [8.532, 3.363, 11.944], [9.857, 7.623, 9.717], [9.26, 3.594, 6.052], [5.319, 1.043, 6.629], [2.624, 3.186, 9.505], [6.582, 1.317, 14.876], [3.226, 1.282, 11.672], [9.29, 6.03, 7.734], [9.034, 8.709, 6.025], [0.013, 8.662, 5.376], [8.076, 6.075, 6.653], [2.578, 8.879, 5.715], [1.52, 6.485, 5.626], [8.101, 0.973, 6.128], [6.469, 9.136, 12.208], [2.886, 1.767, 14.614], [9.657, 7.349, 11.272], [1.815, 7.955, 14.585], [3.565, 8.89, 8.145], [4.25, 2.17, 6.233], [9.309, 6.696, 15.245], [8.104, 0.719, 12.116], [7.471, 5.436, 24.742], [8.113, 3.942, 21.768], [4.759, 5.673, 24.842], [4.929, 9.339, 21.023], [3.612, 8.943, 19.552], [1.843, 7.888, 17.834], [10.915, 1.851, 13.005], [4.875, 1.77, 24.881], [8.783, 0.321, 24.884], [4.005, 3.178, 18.036], [3.006, 3.979, 21.438], [9.438, 5.32, 21.131], [8.144, 5.942, 19.782], [7.54, 7.363, 24.055], [1.977, 3.629, 23.272], [5.837, 7.386, 25.274], [11.056, 3.553, 24.861], [9.456, 4.251, 15.594], [1.829, 2.167, 19.592], [9.788, 0.264, 17.773], [1.66, 2.739, 15.24], [1.286, 6.239, 18.777], [9.007, 1.085, 22.415], [10.851, 6.639, 20.352], [10.133, 9.143, 24.677], [8.388, 8.419, 17.562], [4.339, 5.733, 21.12], [3.275, 6.086, 19.368], [9.738, 10.076, 21.21], [8.599, 8.121, 25.448], [8.886, 6.246, 22.91], [9.749, 5.173, 24.435], [6.266, 2.019, 23.448], [4.034, 2.799, 20.061], [3.289, 2.179, 23.799], [5.469, 5.46, 23.027], [5.604, 7.412, 20.567], [2.905, 5.085, 24.278], [3.554, 10.562, 25.041], [9.058, 9.076, 22.966], [6.961, 3.941, 23.293], [3.877, 0.808, 20.575], [3.93, 9.628, 22.7], [3.435, 5.912, 16.838], [10.832, 6.833, 24.921], [4.748, 9.0, 24.511], [7.347, 7.628, 19.445], [3.993, 7.514, 17.97], [5.206, 3.72, 25.356], [6.067, 10.58, 25.001], [8.594, 3.36, 24.34], [0.592, 6.693, 11.662], [1.294, 10.218, 21.484], [2.986, 4.042, 16.455], [3.076, 6.949, 21.976], [9.96, 1.865, 24.218], [3.752, 4.926, 14.632], [0.781, 0.415, 24.828], [6.376, 7.016, 14.863], [1.978, 9.414, 16.206], [7.403, 0.18, 23.375], [2.213, 10.449, 19.613], [6.321, 9.74, 19.298], [3.452, 7.413, 24.737], [2.262, 0.283, 23.308], [6.491, 3.641, 16.722], [1.868, 6.89, 23.53], [6.373, 8.834, 23.108], [0.966, 1.944, 22.795], [11.08, 5.143, 22.78], [1.41, 8.859, 23.644], [6.189, 1.779, 19.297], [1.515, 4.105, 18.006], [10.266, 3.018, 14.152], [6.078, 7.3, 17.69], [7.836, 0.599, 15.287], [3.304, 6.782, 14.389], [10.391, 2.199, 17.99], [5.377, 4.092, 20.538], [9.094, 1.324, 14.779], [2.153, 10.725, 17.679], [3.842, 8.372, 16.165], [7.796, 9.605, 14.942], [8.422, 0.661, 19.659], [7.927, 0.718, 16.859], [10.19, 5.654, 15.939], [1.106, 5.408, 15.413], [0.77, 3.056, 18.907], [2.887, 6.032, 12.44], [10.668, 9.985, 19.326], [6.537, 0.348, 21.364], [8.545, 8.647, 20.525], [2.588, 0.24, 14.849], [5.031, 0.428, 17.128], [10.501, 3.887, 19.908], [6.907, 0.566, 19.862], [10.491, 9.793, 16.303], [4.052, 2.475, 15.509], [4.608, 8.472, 10.531], [7.45, 7.745, 16.078], [10.167, 5.907, 17.435], [5.742, 2.043, 16.94]]}, "run_times": ["melt and quench of 2 cells with the learned potential PET-MAD, 64 runs (174 atoms): 2,369 to 5,615 s each on 4 vCPUs (AMD EPYC, Intel Xeon).", "r²SCAN relaxation, 128 runs (174 atoms): 483 to 8,116 s each on 16 vCPUs (AMD EPYC, Intel Xeon).", "HSE06 single point, 4 runs (174 atoms): 619 to 844 s each on 16 vCPUs (AMD EPYC)."]}